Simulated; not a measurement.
{"formula": "Sr2SiO3Cl2", "space_group": "I4/m", "property": "spin–orbit splittings at the band edges", "method": {"name": "r²SCAN with spin–orbit coupling", "program": "dft", "known_error": "In our tests on 11 semiconductors with no atom heavier than tellurium, r²SCAN's split-off energies were typically 5% under the measured ones (in Carrier and Wei, arXiv:cond-mat/0403409), while its gaps are usually too narrow, and its spin splittings have had only one test against measurement (Sakano et al., arXiv:1205.3005)."}, "notes": ["The bands, and so the gap, were made self-consistent with spin–orbit coupling, with no atom moved.", "The crystal has an inversion, which with time reversal keeps every level twofold, so no band's spins are split.", "Coordinates of k are in the reciprocal axes of the conventional cell.", "The remaining notes are on the crystal's structure and ground state.", "The gap in r²SCAN is typically 20 to 30% too narrow, by our tests."], "structure": {"cell": {"a": 11.207, "c": 9.528}, "sites": [["Sr", "16i", 0.0823, 0.2512, 0.2304], ["Si", "8h", 0.3179, 0.4044, 0], ["O", "8h", 0.3366, 0.5508, 0], ["O", "16i", 0.1281, 0.7549, 0.3538], ["Cl", "4d", 0, 0.5, 0.25], ["Cl", "4e", 0, 0, 0.2029], ["Cl", "8h", 0.1, 0.7453, 0]], "relaxed_in": "r²SCAN", "starting_structure": "a calculated one from the Materials Project"}, "values": {"r²SCAN_gap_without_the_coupling_eV": 5.88, "r²SCAN_gap_with_the_coupling_eV": 5.88, "valence_top_at": "near k = (0.37, 0.29, 0)", "conduction_bottom_at": "Γ", "valence_spin_splitting_meV": 0, "valence_spin_splitting_coefficient_α_eV_Å": 0, "conduction_spin_splitting_meV": 0, "conduction_spin_splitting_coefficient_α_eV_Å": 0}, "ground_state": {"method": "r²SCAN", "program": "dft", "energy_above_hull_meV_per_atom": 0, "magnetic_order": "none"}, "notes_on_the_results": {"notes": ["Without the coupling, neither edge is a threefold level that lies clear of the other bands, so no split-off energy is given."]}, "run_times": {"this_property": ["r²SCAN+SOC single point with band energies (32 atoms, 3×3×3 k-mesh, with a search for the band edges over many further k-points): 31 s on 16 vCPUs (AMD EPYC)."]}}